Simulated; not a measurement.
{"formula": "C20H34N4O8Pd", "space_group": "P-1", "property": "Bader charges", "method": {"name": "r²SCAN+rVV10, with Bader's analysis of the density", "program": "our DFT code", "known_error": "In our tests on over 100 crystals, our DFT code's and VASP's mean charges of an element differed by 0.01 e in the median, and by about 0.3 e at most, in perchlorates, where our DFT code's match a calculation with all the electrons."}, "notes": ["Sites are numbered by element in the order of the structure's list, and are given only where an element's atoms differ by 0.05 e or more.", "A Bader charge is not an oxidation state: in a salt it's usually smaller, and in an alloy it also counts how the atoms share the space.", "Our own script averages the atoms' charges, and gives any maximum of the density on a bond between two like atoms of a non-metal or metalloid to those atoms.", "The remaining notes are on the crystal's structure and ground state.", "In a crystal of molecules, the gap in r²SCAN+rVV10 was typically 35 to 45% narrower than by G₀W₀ in our tests."], "structure": {"cell": {"a": 7.571, "b": 9.322, "c": 9.696, "alpha": 98.15, "beta": 111.08, "gamma": 113.97}, "sites": [["N", "2i", 0.0236, 0.7038, 0.9028], ["N", "2i", 0.4684, 0.2123, 0.4655], ["H", "2i", 0.0405, 0.1931, 0.6468], ["H", "2i", 0.1403, 0.5895, 0.6173], ["H", "2i", 0.1827, 0.4101, 0.7426], ["H", "2i", 0.1962, 0.7916, 0.616], ["H", "2i", 0.205, 0.0685, 0.4953], ["H", "2i", 0.2067, 0.7109, 0.379], ["H", "2i", 0.2152, 0.0182, 0.7476], ["H", "2i", 0.2034, 0.328, 0.4898], ["H", "2i", 0.2512, 0.2584, 0.9287], ["H", "2i", 0.2553, 0.5488, 0.4191], ["H", "2i", 0.35, 0.7175, 0.216], ["H", "2i", 0.4687, 0.1174, 0.9179], ["H", "2i", 0.4631, 0.4447, 0.6563], ["H", "2i", 0.4948, 0.392, 0.9271], ["H", "2i", 0.4907, 0.31, 0.1905], ["H", "2i", 0.4837, 0.1177, 0.1483], ["H", "2i", 0.4717, 0.9325, 0.3161], ["Pd", "1a", 0, 0, 0], ["C", "2i", 0.2041, 0.3033, 0.7097], ["C", "2i", 0.2583, 0.7044, 0.6157], ["C", "2i", 0.2969, 0.6771, 0.4716], ["C", "2i", 0.3098, 0.3261, 0.6007], ["C", "2i", 0.3357, 0.2788, 0.8565], ["C", "2i", 0.3594, 0.1856, 0.5648], ["C", "2i", 0.373, 0.1338, 0.8128], ["C", "2i", 0.3621, 0.1577, 0.3098], ["C", "2i", 0.4935, 0.1671, 0.7144], ["C", "2i", 0.4829, 0.7808, 0.7576], ["O", "2i", 0.1199, 0.6293, 0.8867], ["O", "2i", 0.1462, 0.8654, 0.9809], ["O", "2i", 0.1751, 0.3617, 0.1481], ["O", "2i", 0.1574, 0.0674, 0.236]], "relaxed_in": "r²SCAN+rVV10", "starting_structure": "a measured one from the Crystallography Open Database"}, "values": {"mean_charges_e": {"N": -0.2, "H": 0.02, "Pd": 1.0, "C": 0.22, "O": -0.69}, "charges_of_unlike_sites_e": {"N1": 0.88, "N2": -1.29, "H1": -0.02, "H2": 0.04, "H3": 0.01, "H4": 0.02, "H5": 0.03, "H6": 0.05, "H7": -0.01, "H8": -0.01, "H9": 0.01, "H10": 0.05, "H11": 0.03, "H12": 0.03, "H13": 0.02, "H14": 0.01, "H15": 0.08, "H16": 0.08, "H17": -0.01, "C1": 0.02, "C2": 0.02, "C3": 0.33, "C4": 0.01, "C5": 0.02, "C6": 0.36, "C7": 0.02, "C8": 1.44, "C9": 0.02, "C10": 0.0, "O1": -0.5, "O2": -0.57, "O3": -0.53, "O4": -1.16}, "mean_basin_volumes_Å3": {"N": 8.7, "H": 6.3, "Pd": 16.6, "C": 7.7, "O": 15.4}}, "ground_state": {"method": "r²SCAN+rVV10", "program": "our DFT code", "energy_above_hull_meV_per_atom": 258, "magnetic_order": "none"}, "notes_on_the_results": {"notes": ["The remaining notes are on the crystal's structure and ground state.", "Its volume ends 8% smaller than in the measured structure from which it began. The calculation leaves out thermal and zero-point expansion."]}, "run_times": {"this_property": ["Our DFT code, r²SCAN+rVV10 single point with Bader charges (67 atoms, 80 k-points): 36 s on 16 vCPUs (Intel Xeon)."]}}